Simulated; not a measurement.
{"formula": "PtSe2", "space_group": "P-3m1", "property": "the optical frequencies, with the atoms that move in each", "method": {"name": "lattice dynamics at Γ, starting from the crystal as relaxed in revPBE+D3", "program": "our DFT code", "run_in": "revPBE+D3", "as_run": ["Our DFT code calculated the vibrations at Γ by perturbation theory in revPBE+D3, for the relaxed crystal."], "in_general": "The harmonic frequencies at the zone centre of the primitive cell are calculated in the ground state's own method and magnetic order, for a metal or an insulator. They leave out the longitudinal shift, anharmonicity and the rest of the zone, so they can't show that a crystal is stable. Against 15 or more crystals' measurements, r²SCAN's and HSE06's highest frequency was typically 2 or 3% off, more if soft. Our DFT code gives the force constants, or VASP the forces on displaced atoms, from which our own scripts take them. The scripts impose the crystal's symmetry and the acoustic sum rule, and find the modes."}, "notes": ["Our DFT code calculated the vibrations at Γ by perturbation theory in revPBE+D3, for the relaxed crystal."], "values": {"lowest_optical_vibration_at_Γ_in_cm⁻¹": 162, "highest_vibration_at_Γ_without_the_longitudinal_shift_in_cm⁻¹": 220}, "structure": {"cell": {"a": 3.759, "c": 4.684}, "sites": [["Pt", "1a", 0, 0, 0], ["Se", "2d", "1/3", "2/3", 0.2727]], "relaxed_in": "revPBE+D3", "starting_structure": "a measured one from the Crystallography Open Database"}, "notes_on_the_results": {"notes": ["Optical vibrations at Γ in cm⁻¹, each with the element that has the largest share of its kinetic energy: 162 (×2, 100% Se), 212 (100% Se), 217 (×2, 55% Se), 220 (55% Se).", "Each element's frequency in cm⁻¹, if one of its atoms moved in every primitive cell, all in step, with the other atoms held, as a root mean square over sites and directions: Pt 146 and Se 171. That leaves out the forces between an atom and its own copies, the nearest 3.8 Å away, so an atom that moved alone could be far faster. The root mean square of all the frequencies at Γ, with the three acoustic ones as zero, is 163 cm⁻¹."]}, "run_times": {"this_calculation": ["Our DFT code, revPBE+D3 DFPT Γ-point phonons with their ground state (3 atoms, 3,888 k-points): 53 s on 16 vCPUs (Intel Xeon)."]}}